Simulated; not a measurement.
{"material": "I4/mmm In(101) on Cmcm CaAg(001)", "family": "joints between two conductors", "design": {"substrate": "CaAg", "film": "In", "fit": 1}, "method": "One abrupt interface between two stoichiometric slabs in vacuum, at 0 K, with the film strained to the substrate. Indices are on the axes of each space group's standard setting. Each crystal was relaxed beforehand in r²SCAN+rVV10 in VASP. The learned potential PET-MAD ranked its faces and endings, and with D3 chose the arrangement, and but for magnetic metals and some other magnets set the film's thinning and inner displacements and each slab's far face, which DFT holds as they are. r²SCAN+rVV10 in our DFT code (PAW, 480 eV, dipole correction) relaxed up to 6 Å on each side of the interface, and the same atoms of each slab alone, for up to three pairs of endings. The values are those of the pair with the highest work of separation less the cost of its two cuts, which is the potential's less what the bare slabs gain in DFT.", "check_against_measurements": {"summary": "The works were compared with published values for 30 pairs. The 6 pairs of solid elements, whose values rest on estimated surface energies, were 0.27 J/m² off (root mean square), but the 24 of a metal on a carbide, nitride or boride, mostly measured as liquid drops and then raised by 28% (the median by which the solid metals' calculated surface energies exceed their liquids' measured surface tensions), were 1.3 J/m² too high on average, and their differences hardly beat predicting none (1.15 against 1.26 J/m²). The work functions of 41 faces, nearly all of elements, were 0.31 eV off, and 0.11 eV too low on average. Works between other compounds, and the distance, are unchecked. About a fifth of the library was added after this comparison: most of its magnets, ordered alloys and semimetals, every crystal of over 24 atoms, and those with Pr, Nd or a noble gas.", "properties": {"work of separation": {"bar": "missed, with an error in a change of 1.18 J/m², against a bar of 0.45 and 1.44 for predicting no change", "least_change_taken_as_resolved": "1.45 J/m²"}, "contact potential": {"bar": "missed, with an error in a change of 0.41 eV, against a bar of 0.30 and 0.82 for predicting no change", "least_change_taken_as_resolved": "0.45 eV"}}}, "warnings": ["Nothing tests how far the two crystals would react in time, or whether this interface could be grown. Other faces, endings or oxygen contents can give very different values."], "caution": "Some of these results are doubtful; see the notes after them.", "substrate": {"formula": "CaAg", "space_group": "Cmcm", "face": "(001)", "cells_in_the_ending": 1, "outer_planes_before_relaxing": "CaAg, CaAg at 2.3 Å", "on_the_relaxed_bare_face": "each element's outermost atom lies at a depth of 0.0 Å for Ca and 0.1 Å for Ag", "bare_work_function_eV": 3.19}, "film": {"formula": "In", "space_group": "I4/mmm", "face": "(101)", "cells_in_the_ending": 1, "outer_planes_before_relaxing": "In, In at 2.7 Å", "note": "The lattice lengths are the unstrained crystal's, and the bare levels the strained film's.", "bare_work_function_eV": 3.96}, "fit": "12 cells of In(101) on 5 of CaAg(001), with [13-1] along [010], in 112.2 Å² and 110 atoms; the film is strained by −0.1% and −1.8% in the plane and +1.7% along its normal", "values": {"work_of_separation_J_per_m2": 1.59, "shortest_distance_across_A": 2.8, "contact_potential_eV": 0.76}, "standard_errors": {}, "definitions": {"work_of_separation_J_per_m2": "The energy to part the interface into two relaxed slabs, with the film still strained.", "shortest_distance_across_A": "The shortest distance between an atom of the substrate and one of the film.", "contact_potential_eV": "The film's work function less the substrate's, on the bare faces that join."}, "search": ["the learned potential PET-MAD, with D3's dispersion, relaxed 32 placings, and has a work of separation of 1.57 J/m² for this one", "CaAg ends, before relaxing and in one cell of its face, in CaAg, CaAg at 2.3 Å"], "other_endings": [], "bonding": "shortest distance across 2.80 Å (In–Ag, the film's atom first); contacts within 1.17 times their covalent radii and 0.7 Å of both atoms' shortest: In–Ag 13.4 per nm² at 2.80–2.98 Å, In–Ca 18.7 per nm² at 3.23–3.52 Å", "structure": {"cell_A": [[0.0, 11.276, 0.0], [-9.949, 5.638, 0.0], [0.0, 0.0, 35.84]], "symbols": "Ca Ag Ca Ag Ca Ag Ca Ag Ca Ag Ca Ag Ca Ag Ca Ag Ca Ag Ca Ag Ca Ag Ca Ag Ca Ag Ca Ag Ca Ag Ca Ag Ca Ag Ca Ag Ca Ag Ca Ag Ca Ag Ca Ag Ca Ag Ca Ag Ca Ag In In In In In In In In In In In In In In In In In In In In In In In In In In In In In In In In In In In In In In In In In In In In In In In In In In In In In In In In In In In In", "substrate_atoms": 50, "positions_from_the_learned_potential_A": [[-5.97, 4.1, 6.62], [-5.97, 12.2, 6.64], [-3.98, 12.88, 8.88], [-3.98, 4.78, 8.87], [-5.97, 4.04, 11.19], [-5.97, 12.1, 11.19], [-3.94, 12.9, 13.51], [-3.89, 4.83, 13.52], [-5.98, 4.0, 15.63], [-5.99, 12.12, 15.78], [-3.98, 9.74, 6.62], [-3.98, 6.56, 6.64], [-1.99, 7.25, 8.88], [-1.99, 10.42, 8.87], [-3.98, 9.68, 11.19], [-3.98, 6.46, 11.19], [-1.99, 7.28, 13.62], [-1.99, 10.47, 13.58], [-3.99, 9.76, 15.95], [-4.19, 6.49, 15.85], [-1.99, 4.1, 6.62], [-1.99, 12.2, 6.64], [-9.95, 7.25, 8.88], [-0.0, 4.78, 8.87], [-1.99, 4.04, 11.19], [-1.99, 12.1, 11.19], [-0.04, 1.62, 13.53], [-0.1, 4.83, 13.52], [-2.0, 4.14, 16.04], [-2.01, 12.24, 15.89], [-0.0, 9.74, 6.62], [-9.95, 12.2, 6.64], [-7.96, 12.88, 8.88], [-7.96, 4.78, 8.87], [-0.0, 9.68, 11.19], [-0.0, 6.46, 11.19], [-7.97, 12.88, 13.46], [-8.03, 4.82, 13.5], [-0.01, 9.77, 15.95], [-9.76, 12.13, 15.85], [-7.96, 9.74, 6.62], [-7.96, 6.56, 6.64], [-5.97, 7.25, 8.88], [-5.97, 10.42, 8.87], [-7.96, 9.68, 11.19], [-7.96, 6.46, 11.19], [-5.96, 7.24, 13.45], [-5.9, 10.46, 13.5], [-7.95, 9.65, 15.63], [-7.91, 6.47, 15.78], [-8.69, 15.32, 29.22], [-8.67, 5.94, 26.49], [-0.36, 10.65, 23.8], [-8.58, 4.9, 21.2], [-7.79, 13.31, 17.58], [-0.4, 1.22, 29.22], [-0.38, 3.12, 26.49], [-2.02, 2.19, 23.8], [-0.41, 1.7, 20.77], [-7.6, 5.05, 18.38], [-3.72, 12.5, 29.22], [-3.7, 3.12, 26.49], [-5.33, 13.47, 23.8], [-3.57, 12.98, 20.8], [-2.0, 11.22, 18.53], [-8.69, 9.68, 29.22], [-8.67, 11.58, 26.49], [-0.36, 5.01, 23.8], [-8.47, 9.75, 21.11], [-6.16, 7.67, 17.6], [-2.06, 4.04, 29.22], [-2.04, 5.94, 26.49], [-3.68, 5.01, 23.8], [-1.99, 4.24, 19.89], [-9.76, 7.56, 17.63], [-5.38, 4.04, 29.22], [-5.36, 5.94, 26.49], [-6.99, 5.01, 23.8], [-5.48, 4.1, 21.11], [-4.18, 13.2, 17.67], [-0.4, 6.86, 29.22], [-0.38, 8.76, 26.49], [-2.02, 7.83, 23.8], [-0.44, 6.63, 21.22], [-9.51, 10.6, 18.34], [-3.72, 6.86, 29.22], [-3.7, 8.76, 26.49], [-5.33, 7.83, 23.8], [-3.56, 6.61, 21.22], [-1.99, 7.25, 17.4], [-7.04, 6.86, 29.22], [-7.01, 8.76, 26.49], [-8.65, 7.83, 23.8], [-6.59, 7.34, 20.7], [-4.43, 4.97, 18.34], [-2.06, 9.68, 29.22], [-2.04, 11.58, 26.49], [-3.68, 10.65, 23.8], [-2.0, 9.99, 21.34], [-0.14, 8.77, 19.2], [-5.38, 9.68, 29.22], [-5.36, 11.58, 26.49], [-6.99, 10.65, 23.8], [-5.38, 10.54, 21.2], [-3.85, 8.76, 19.21], [-7.04, 12.5, 29.22], [-7.01, 14.4, 26.49], [-8.65, 13.47, 23.8], [-7.37, 12.97, 20.68], [-6.33, 10.69, 18.37]], "relaxed_positions_A": [[-5.97, 4.1, 6.62], [-5.97, 12.2, 6.64], [-3.98, 12.88, 8.88], [-3.98, 4.78, 8.87], [-5.97, 4.04, 11.19], [-5.97, 12.1, 11.19], [-3.93, 12.92, 13.54], [-3.87, 4.86, 13.55], [-5.98, 4.03, 15.65], [-5.99, 12.14, 15.77], [-3.98, 9.74, 6.62], [-3.98, 6.56, 6.64], [-1.99, 7.25, 8.88], [-1.99, 10.42, 8.87], [-3.98, 9.68, 11.19], [-3.98, 6.46, 11.19], [-1.99, 7.31, 13.65], [-1.99, 10.5, 13.6], [-3.97, 9.78, 16.0], [-4.15, 6.51, 15.87], [-1.99, 4.1, 6.62], [-1.99, 12.2, 6.64], [-9.95, 7.25, 8.88], [-0.0, 4.78, 8.87], [-1.99, 4.04, 11.19], [-1.99, 12.1, 11.19], [-0.04, 1.64, 13.54], [-0.1, 4.86, 13.54], [-1.98, 4.16, 16.1], [-1.99, 12.25, 15.87], [-0.0, 9.74, 6.62], [-9.95, 12.2, 6.64], [-7.96, 12.88, 8.88], [-7.96, 4.78, 8.87], [0.0, 9.68, 11.19], [0.0, 6.46, 11.19], [-7.97, 12.91, 13.47], [-8.03, 4.84, 13.5], [0.01, 9.79, 16.0], [-9.76, 12.16, 15.84], [-7.96, 9.74, 6.62], [-7.96, 6.56, 6.64], [-5.97, 7.25, 8.88], [-5.97, 10.42, 8.87], [-7.96, 9.68, 11.19], [-7.96, 6.46, 11.19], [-5.95, 7.26, 13.48], [-5.88, 10.48, 13.5], [-7.94, 9.68, 15.63], [-7.93, 6.51, 15.76], [-8.72, 15.38, 29.32], [-8.7, 6.0, 26.58], [-0.38, 10.71, 23.9], [-8.59, 4.89, 21.27], [-7.79, 13.31, 17.6], [-0.43, 1.28, 29.32], [-0.4, 3.18, 26.58], [-2.04, 2.25, 23.9], [-0.4, 1.7, 20.81], [-7.61, 5.1, 18.36], [-3.74, 12.56, 29.32], [-3.72, 3.18, 26.58], [-5.36, 13.53, 23.9], [-3.53, 13.02, 20.88], [-1.98, 11.19, 18.49], [-8.72, 9.74, 29.32], [-8.7, 11.64, 26.58], [-0.38, 5.07, 23.9], [-8.47, 9.78, 21.15], [-6.15, 7.7, 17.58], [-2.08, 4.1, 29.32], [-2.06, 6.0, 26.58], [-3.7, 5.07, 23.9], [-1.98, 4.28, 19.95], [-9.76, 7.58, 17.62], [-5.4, 4.1, 29.32], [-5.38, 6.0, 26.58], [-7.01, 5.07, 23.9], [-5.49, 4.11, 21.16], [-4.18, 13.17, 17.67], [-0.43, 6.92, 29.32], [-0.4, 8.82, 26.58], [-2.04, 7.89, 23.9], [-0.48, 6.63, 21.26], [-9.47, 10.6, 18.33], [-3.74, 6.92, 29.32], [-3.72, 8.82, 26.58], [-5.36, 7.89, 23.9], [-3.6, 6.63, 21.28], [-1.97, 7.27, 17.46], [-7.06, 6.92, 29.32], [-7.04, 8.82, 26.58], [-8.67, 7.89, 23.9], [-6.6, 7.31, 20.72], [-4.45, 4.93, 18.35], [-2.08, 9.74, 29.32], [-2.06, 11.64, 26.58], [-3.7, 10.71, 23.9], [-1.98, 10.04, 21.39], [-0.11, 8.79, 19.24], [-5.4, 9.74, 29.32], [-5.38, 11.64, 26.58], [-7.01, 10.71, 23.9], [-5.37, 10.59, 21.27], [-3.86, 8.79, 19.27], [-7.06, 12.56, 29.32], [-7.04, 14.46, 26.58], [-8.67, 13.53, 23.9], [-7.4, 12.97, 20.76], [-6.29, 10.72, 18.36]], "largest_force_eV_per_A": 0.017}, "notes_on_the_results": {"warnings": ["The joined cell has rearranged, moving an atom of In in In by 1.6 Å, and another search could end elsewhere.", "The calculated cell of In differs in shape from its measured one by over 5%, so the fit and the strains may not be the real crystal's.", "In the joined cell, through much of the slab of In, some distances between neighbours have changed by about 0.5 Å beyond any strain, so it may no longer have the structure that is named."]}, "run_times": ["structure search with the learned potential PET-MAD and D3 (110 atoms): 152 s on 16 vCPUs (AMD EPYC).", "r²SCAN+rVV10 relaxation of a slab in our DFT code, 2 runs (60 to 110 atoms): 51 to 191 s each on 16 vCPUs (AMD EPYC).", "r²SCAN+rVV10 single point of a slab in our DFT code, 2 runs (60 to 110 atoms): 28 to 502 s each on 16 vCPUs (AMD EPYC).", "r²SCAN+rVV10 relaxation of a slab in our DFT code (50 atoms): 138 s on 16 vCPUs (AMD EPYC).", "r²SCAN+rVV10 single point of a slab in our DFT code (50 atoms): 228 s on 16 vCPUs (AMD EPYC)."]}